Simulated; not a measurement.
{"formula": "Ti2MnRh3", "space_group": "Cmmm", "property": "magnetic ground state among collinear orders", "method": {"name": "r²SCAN", "program": "dft", "known_error": "On metals of V to Ni other than oxides and halides in our tests, it told rightly whether a magnet has a net moment or is an antiferromagnet in 82 of 96, made strong magnets' net moments 14% too large on average, and gave moments to 13 of 22 that have no magnetic order. Its competing phases and elements may have used any of our builds. Put on one zero, their energies agreed within 0.13 meV per atom in nine of ten, but about one magnetic run in fifty ended in another state."}, "notes": ["The moments are spins alone, and a site's is that within a sphere whose radius is about 0.4 of its atom's shortest bond.", "A label such as Rh1 counts that element's sites, in the structure's order.", "Moments that are too large can reverse the polarisation's sign, as they do in iron.", "In our tests r²SCAN made most magnetic metals' net moments too large, a few by over half. A weak moment can be several times too large, and even a large one may not be real."], "caution": "Some of these results are doubtful; see the notes after them.", "values": {"magnetic_order": "ferromagnetic", "kind_of_order_is_decided_in_this_method": true, "net_moment_μB_per_formula_unit": 4.53, "magnetisation_T": 0.61, "site_moments_μB": {"Ti": -0.08, "Mn": 3.95, "Rh1": 0.34, "Rh2": 0.22}, "spin_polarisation_at_fermi_level_percent": -27, "list_of_orders": [{"order": "parallel spins", "energy_meV_per_magnetic_atom": 0}, {"order": "spins opposed in none of the Mn–Mn pairs at 3.28 Å, none at 4.21 Å and half at 6.63 Å", "energy_meV_per_magnetic_atom": 11.3}, {"order": "spins opposed in none of the Mn–Mn pairs at 3.28 Å, none at 4.21 Å and all at 6.63 Å", "energy_meV_per_magnetic_atom": 21}, {"order": "spins opposed in none of the Mn–Mn pairs at 3.28 Å, all at 4.21 Å and half at 6.63 Å", "energy_meV_per_magnetic_atom": 45}, {"order": "spins opposed in all of the Mn–Mn pairs at 3.28 Å, all at 4.21 Å and half at 6.63 Å", "energy_meV_per_magnetic_atom": 104}]}, "structure": {"cell": {"a": 4.222, "b": 12.599, "c": 3.261}, "sites": [["Ti", "4i", 0, 0.3378, 0], ["Mn", "2a", 0, 0, 0], ["Rh", "2c", 0.5, 0, 0.5], ["Rh", "4j", 0, 0.1701, 0.5]], "relaxed_in": "r²SCAN", "starting_structure": "a calculated one from the Alexandria database"}, "ground_state": {"method": "r²SCAN", "program": "dft", "energy_above_hull_meV_per_atom": 12}, "notes_on_the_results": {"notes": ["By their coarse meshes of k-points, the list's energies can be several meV off.", "The polarisation is averaged over about 0.1 eV, and is negative since it favours the minority spin.", "This is the lowest state found from ten collinear starts. The list's distances and energies, per Mn, are from rougher runs with fewer k-points, on the structure relaxed from parallel spins. With the two compared states relaxed and with the full k-points, the best other state of short period (spins opposed in none of the pairs at 3.28 Å, none at 4.21 Å and all at 6.63 Å) lies 20 meV per Mn higher. An order that turns over less often, as with two layers up and two down, or unevenly, as with one spin in four, lies closer to parallel spins, at +10.2 meV per Mn with the full k-points, but isn't counted as the best other state. The list leaves out further states, from +101 up."]}}